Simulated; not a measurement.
{"formula": "Sr3(BO3)2", "space_group": "R-3c", "property": "quasiparticle band gap", "method": {"name": "G₀W₀ from r²SCAN, without phonons or spin–orbit coupling, but for the values that name the coupling", "program": "dft", "known_error": "In our tests on 11 crystals to which it gave over 7 eV, G₀W₀ from r²SCAN missed the measured band gap by 0.45 eV on average and by up to 0.9, and was too wide in all five oxides and too narrow in three of four fluorides."}, "notes": ["For the gap with spin–orbit coupling, each band edge is moved as the coupling moves it in r²SCAN.", "Excitons absorb light below this gap: by some tens of meV in a covalent semiconductor, by up to several tenths of an eV in an oxide, and by 1 to 4 eV where molecular ions or separate groups, such as NO₂⁻ or VO₄³⁻, hold them.", "The DFT code gives the quasiparticle levels, and our own scripts extrapolate them in plane waves and k-points and interpolate them onto a denser mesh of k-points.", "Coordinates of k are in the reciprocal axes of the conventional cell."], "caution": "Some of these results are doubtful; see the notes after them.", "values": {"band_gap_eV": 7.38, "gap_type": "indirect, but nearly direct", "valence_top_at": "near k = (0, 0, 1)", "conduction_bottom_at": "Γ", "least_direct_gap_eV": 7.41, "least_direct_gap_at": "Γ", "numerical_error_eV": 0.1, "quasiparticle_weight_at_valence_top": 0.8, "quasiparticle_weight_at_conduction_bottom": 0.87, "gap_between_the_same_states_in_r²SCAN_eV": 5.19, "gap_between_the_same_states_with_bare_exchange_eV": 14.6, "band_gap_with_spin_orbit_eV": 7.38, "least_direct_gap_with_spin_orbit_eV": 7.41}, "structure": {"cell": {"a": 9.055, "c": 12.534}, "sites": [["Sr", "18e", 0.3547, 0, 0.25], ["B", "12c", 0, 0, 0.1156], ["O", "36f", 0.01, 0.1581, 0.3857]], "relaxed_in": "r²SCAN", "starting_structure": "a measured one from the Crystallography Open Database"}, "ground_state": {"method": "r²SCAN", "program": "dft", "energy_above_hull_meV_per_atom": 0, "band_gap_eV": 5.19, "magnetic_order": "none"}, "notes_on_the_results": {"notes": ["Other k-points, in another valley or along a flat band, lie so near an edge in energy that whether the gap is direct is too close to tell. Taken at face value, the valence band is 0.03 eV lower at Γ than at a point near k = (0, 0, 1).", "On 27 k-points, with the screening and the empty bands cut off at 100 eV, G₀W₀'s gap is an unconverged 6.73 eV. Extrapolating the mesh, from 9 and 27 points, changes that by −0.01 eV. Extrapolating the basis, by runs with harder PAW files and cutoffs of up to 260 eV on a coarser mesh, and by a remainder that is fitted to higher cutoffs in small cells, changes it by +0.66 eV. The numerical error is about ±0.10 eV, mostly from the basis.", "Spin–orbit coupling changes r²SCAN's gap by under 0.02 eV."]}, "run_times": {"this_property": ["G₀W₀@r²SCAN quasiparticle energies with their ground state, 4 runs (22 atoms): from 12 s (2 k-points, 746 bands, 100 eV screening cutoff) to 44 s (2 k-points, 1,500 bands, 165 eV screening cutoff) on 4 vCPUs (AMD EPYC), summing to 1.7 min.", "G₀W₀@r²SCAN quasiparticle energies with their ground state, 2 runs (22 atoms): 17 s (3×3×3 k-mesh, 746 bands, 100 eV screening cutoff) and 41 s (2 k-points, 2,896 bands, 260 eV screening cutoff) on 16 vCPUs (AMD EPYC).", "r²SCAN single point with band energies (22 atoms, 32 k-points, bands at 5 k-points): 11 s on 4 vCPUs (AMD EPYC).", "r²SCAN+SOC single point with band energies (22 atoms, 32 k-points, with a search for the band edges over many further k-points): 14 s on 16 vCPUs (AMD EPYC).", "Together these used 27 vCPU-minutes."]}}